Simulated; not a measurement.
{"formula": "Ca2AsH", "space_group": "P4/nmm", "property": "relaxed structure and formation energy", "method": {"name": "r²SCAN", "program": "dft", "known_error": "On compounds other than oxides and halides in our tests, it missed measured formation enthalpies by 0.06 eV per atom and volumes by 1.6% on average. Its competing phases and elements may have used any of our builds. Put on one zero, their energies agreed within 0.13 meV per atom in nine of ten, but about one magnetic run in fifty ended in another state."}, "notes": ["A learned potential took the relaxation's first steps, and DFT finished it. No distortion of lower symmetry was looked for, except any that an order of spins or orbitals brings, so the crystal may be unstable against one.", "The hull is built from a list of measured and predicted phases of these elements, in the same method. Most of those were relaxed by a learned potential and then loosely by DFT, which in a few left the potential's cell as it was.", "The formation energy leaves out zero-point energy, which matters with so much hydrogen.", "A label such as Ca1 counts that element's sites, in the structure's order.", "The formation energy is relative to fcc Ca, black As (not its usual form) and H₂ molecules.", "The gap in r²SCAN is typically 20 to 30% too narrow, by our tests."], "structure": {"origin_choice": 2, "cell": {"a": 4.401, "c": 8.214}, "sites": [["Ca", "2a", 0.75, 0.25, 0], ["Ca", "2c", 0.25, 0.25, 0.359], ["As", "2c", 0.25, 0.25, 0.7239], ["H", "2c", 0.25, 0.25, 0.0885]], "relaxed_in": "r²SCAN", "before_relaxation": {"source": "a calculated one from the Alexandria database", "space_group": "P4/nmm", "origin_choice": 2, "cell": {"a": 4.422, "c": 8.232}, "sites": [["Ca", "2a", 0.75, 0.25, 0], ["Ca", "2c", 0.25, 0.25, 0.3589], ["As", "2c", 0.25, 0.25, 0.7239], ["H", "2c", 0.25, 0.25, 0.088]]}}, "values": {"formation_energy_eV_per_atom": -1.12, "energy_above_hull_meV_per_atom": 21, "cohesive_energy_eV_per_atom": 3.46, "band_gap_eV": 1.18, "gap_is_direct": false, "least_direct_gap_eV": 1.88, "density_g_per_cm3": 3.26, "volume_Å3_per_atom": 19.89, "magnetic_order": "none", "dimensions_of_bonding": 3, "is_polar": false, "nearest_neighbours_Å": {"Ca–H": 2.22, "As–H": 2.99}, "neighbours": {"Ca1": "4 H at 2.32 Å, 4 Ca at 3.11 Å and 4 As at 3.16 Å [CaH₄As₄ triangular dodecahedron]", "Ca2": "1 H at 2.22 Å and 5 As (1 at 3.00 and 4 at 3.19 Å) [CaHAs₅ octahedron, angles 78 to 102°]", "As": "1 H at 2.99 Å and 9 Ca (1 at 3.00, 4 at 3.16 and 4 at 3.19 Å)", "H": "5 Ca (1 at 2.22 and 4 at 2.32 Å)"}, "lowest_mixture_of_other_formulas": [{"formula": "Ca5As3H", "space_group": "P6_3/mcm", "share_of_atoms": 0.75, "formation_energy_eV_per_atom": -1.294, "structure_is_by_analogy": true}, {"formula": "CaH2", "space_group": "Pnma", "share_of_atoms": 0.25, "formation_energy_eV_per_atom": -0.673, "structure_is_from": "the Materials Project"}], "energy_above_that_mixture_meV_per_atom": 19}, "notes_on_the_results": {"notes": ["Through its 4 As and 4 H, Ca1 shares faces with 8 Ca, edges with 4 Ca, and corners with 12 Ca. Through its 5 As and 1 H, Ca2 shares faces with 4 Ca, edges with 8 Ca, and corners with 16 Ca (Ca–As–Ca 129 to 155°).", "The crystal lies 21 meV per atom above another structure of this formula, one built by analogy with a form of Ti₂AsH, in space group Cmcm. That structure has a formation energy of −1.141 eV per atom and 21.1 Å³ per atom, and is listed with 8 atoms in its primitive cell. On its own mesh of k-points, that structure's gap is 1.5 eV in r²SCAN.", "The relaxed crystal is itself among the listed phases, one from Alexandria.", "No moments survive from a start with parallel spins.", "The band gap is indirect, from a point near k = (0.04, 0.04, 0.5) to M. The least direct gap lies at Z. Here k is in the reciprocal axes of the conventional cell."]}, "run_times": {"relaxation_and_ground_state": ["The learned potential PET-MAD, first guess at the structure, which DFT may not use (8 atoms): 11 s on 4 vCPUs (Intel Xeon).", "r²SCAN single point, 2 runs (8 atoms): 6 s (75 k-points, spin-polarised) and 6 s (216 k-points) on 4 vCPUs (AMD EPYC).", "r²SCAN relaxation (8 atoms, 75 k-points, 5 steps): 7 s on 4 vCPUs (AMD EPYC).", "r²SCAN single point with band energies, 3 runs (8 atoms, 75 k-points): from 5 s (bands at 9 k-points) to 8 s (bands at 64 k-points) on 4 vCPUs (AMD EPYC), summing to 19 s.", "Together these used 3.3 vCPU-minutes."]}}